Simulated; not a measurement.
{"film": "amorphous In–Ga–Zn oxide (In:Ga:Zn = 5:1:3)", "defect": "an oxygen vacancy", "method": "Plane-wave PAW DFT in VASP 6.6.1, with the potentials In_d, Ga_d_GW, Zn, O and H, at 450 eV, in a periodic amorphous cell of about 72 metal atoms, made self-consistent at the one k-point (¼, ¼, ¼). Each run begins with a rough one in PBEsol, which in a charged cell gives a BRMIX warning, as it starts from neutral atoms. Every run is a single point at a structure that r²SCAN relaxed in our DFT code, in a cell that a learned potential had quenched. A defect's structure is a minimum from a search about one site. It needn't be the lowest there, nor its charge the stable one. The cell has one defect for about 100 O, and a uniform background cancels any charge. Its O are matched to the perfect film's by the least movement, which also names any vacant site, and a distance from the defect is from the nearest of that site and its H. r²SCAN and LAK are meta-GGAs, and HSE06 is a screened hybrid. A quadrupole coupling, as NMR sees it, is C_Q = eQV_zz/h, where V_zz is the largest principal value in size of the electric field gradient at the nucleus, with the atoms at rest and no spin. η is that tensor's asymmetry, from 0 to 1, and near 1 the sign of C_Q means little. Q is 2.85783 for ²H, −25.58 for ¹⁷O, 772 for ¹¹⁵In, 107 for ⁷¹Ga and 122 for ⁶⁷Zn, in mb (Pyykkö, Mol. Phys. 116, 1328, 2018), the last good to 8%. The cores are frozen, so their polarisation is left out. The atoms described are any H, any hydroxyl's O, the nearest metal to any H on metal and, where electrons are trapped, the nearby metal or pair of metals whose spheres gain most s electrons in r²SCAN. Beside an H, those must also match the metals that hold the electrons in our DFT code. If that leaves no O or no metal, the most changed one is added, which is that within 4 Å whose 1s level the defect moves most, up or down. In, Ga and Zn count as bonded to O within 2.65, 2.35 and 2.5 Å, and to H within 2.45, 2.2 and 2.25, and H to O within 1.3.", "film's_making": "The film is modelled by 6 cubic, periodic and stoichiometric cells of 168 atoms, with no surface and no hydrogen of their own. A learned potential cooled each from a melt, at 10 K/ps from 1,900 to 700 K, at no pressure. 2 more of this film's cells were dropped for beginning to crystallise. r²SCAN relaxed the cells to zero pressure, though a cube keeps a shear stress of about 1 GPa, and aged them: it put a vacancy (neutral, and +2) or a proton at each O, or a hydride beside each metal atom, relaxed, undid that and relaxed again, and kept any form that was over 0.04 eV lower with no O–O or metal–metal bond. A wider search can still find lower ones. A sputtered or ALD film isn't made so, and its structure may differ.", "known_errors": "Against PySCF's r²SCAN with all electrons in 11 small molecules, the gradients at In, Ga and Zn were on average 10 to 12% too small with the usual potentials, and 2 to 4% with semicore ones, which free the next s and p shells. With either they were about 4% too small at O, and 3% too large at H. In four cells of amorphous InGaZnO₄, semicore potentials raised In's by 10%, Ga's by 9% and Zn's by 4%. No value here is corrected for that. In five defects' cells with the usual potentials, a cutoff of 600 eV or four k-points moved an element's in r²SCAN by under 1% on average. No larger cell was tried, and no second code has repeated a film.", "lab_check": "Against seven measured couplings of Zn, Ga and O in crystalline oxides and hydroxides, r²SCAN's median miss was 20%, which misses our bar of 15%, LAK's 20% and HSE06's 18%. r²SCAN's were 20 to 26% too small at three Ga, 43% at the one Zn, and up to 17% too large at three O. With semicore potentials, which we tried afterwards, its median miss was 18%. We found none at In or H, or in a film.", "series": "Quadrupole couplings: oxygen vacancies in amorphous In–Ga–Zn oxide (In:Ga:Zn = 5:1:3)", "cell": {"name": "cell 5, site 82", "atoms_with_no_defect": "In40 Ga8 Zn24 O96", "side_Å": 12.97, "film's_density_g/cm³": 6.31}, "charge": "+2", "metals_about_the_vacant_site_in_the_perfect_film": "In2Zn2", "atoms_within_4_Å_of_the_defect_or_described_below,_by_their_numbers_in_this_cell,_xyz_in_Å": "the vacant site: 0.00 0.00 0.00; Zn 59: 1.80 -1.58 -0.08; O 106: 0.76 2.03 1.09; In 36: 0.02 2.46 -0.79; Zn 50: -1.58 -1.46 -1.52; In 24: 0.24 0.61 2.66; O 84: -2.69 -0.06 -0.86; O 90: 2.85 -0.06 -0.43; O 145: -1.16 -0.83 2.65; O 113: 0.88 1.67 -2.44; O 102: 1.01 -2.79 1.14; O 73: -1.32 -2.95 -0.25; O 105: -0.58 -0.91 -3.08; O 155: 2.19 -0.19 2.43; In 3: -2.93 1.40 0.55; O 152: -1.76 2.00 2.14; In 27: -1.12 -2.75 1.83; O 162: 1.57 -2.70 -1.75; O 141: -1.96 2.95 -0.85; In 1: 3.22 1.24 1.39; In 26: 2.89 1.75 -1.92", "about_this_form": ["The film doesn't go back once this defect is undone, so its changes include a lasting rearrangement."], "nuclei": [{"nucleus": "¹⁷O of atom 105", "is": "the most changed O within 4 Å", "neighbours_(and_how_many_O_each_metal_has)": "Ga at 1.84 Å (4 O), Zn at 1.94 Å (4 O), Zn at 2.20 Å (5 O), Zn at 2.40 Å (5 O)", "from_the_defect_Å": 3.26, "in_the_perfect_film": "Ga at 1.82 Å (4 O), Zn at 1.94 Å (4 O), Zn at 2.10 Å (5 O)", "moved_from_there_Å": 0.31, "in_the_perfect_film_in_r²SCAN": {"C_Q_MHz": 2.26, "η": 0.61}, "C_Q_MHz": {"r²SCAN": 3.07, "LAK": 2.89, "HSE06": 3.18}, "η": {"r²SCAN": 0.68, "LAK": 0.66, "HSE06": 0.64}}, {"nucleus": "⁶⁷Zn of atom 59", "is": "the most changed metal within 4 Å", "neighbours": "O at 1.88, 1.89 and 2.02 Å; nearest metal Zn at 2.97 Å", "from_the_defect_Å": 2.39, "in_the_perfect_film": "O at 1.98, 1.99, 2.01 and 2.07 Å; nearest metal Zn at 2.97 Å", "moved_from_there_Å": 0.4, "in_the_perfect_film_in_r²SCAN": {"C_Q_MHz": 17.8, "η": 0.95}, "C_Q_MHz": {"r²SCAN": 49.2, "LAK": 50.0, "HSE06": 49.9}, "η": {"r²SCAN": 0.68, "LAK": 0.66, "HSE06": 0.74}}], "other_atoms_within_4_Å": {"columns": "the atom (and its neighbours), its distance from the defect in Å, C_Q in MHz in the perfect film in r²SCAN, the same here in r²SCAN, LAK and HSE06, and η here in r²SCAN", "rows": ["O 106 (In4) 2.43 0.95 -3.19 -2.91 -3.40 0.64", "In 36 (4 O, was 5 O) 2.58 192 212 211 227 0.41", "Zn 50 (4 O) 2.63 10.1 25.8 26.3 26.1 0.18", "In 24 (5 O, was 6 O) 2.74 -114 -309 -307 -326 0.60", "O 84 (In2Zn) 2.82 5.70 6.05 5.59 6.34 0.32", "O 90 (In3Zn) 2.88 -1.21 -2.27 -2.19 -2.26 0.68", "O 145 (In3, was In4) 3.01 2.27 4.88 4.56 5.10 0.37", "O 113 (In2Zn) 3.08 5.54 4.99 4.59 5.29 0.39", "O 102 (In2Zn2) 3.18 -1.52 -2.25 -2.15 -2.35 0.64", "O 73 (In3Zn) 3.24 1.23 1.61 1.46 1.71 0.88", "O 155 (In2Ga) 3.28 4.71 3.92 3.63 4.14 0.33", "In 3 (5 O, was 4 O) 3.30 194 202 202 213 0.77", "O 152 (In4) 3.42 3.71 2.92 2.67 3.11 0.73", "In 27 (6 O) 3.48 -231 -184 -181 -193 0.40", "O 162 (InGaZn) 3.58 3.52 4.15 3.84 4.34 0.88", "O 141 (In3Zn) 3.64 3.32 3.53 3.20 3.77 0.90", "In 1 (6 O, was 5 O) 3.72 339 367 364 385 0.99", "In 26 (5 O) 3.89 -125 -153 -152 -161 0.51"]}, "run_times": ["r²SCAN ground state, with core levels and field gradients, in VASP, 2 runs (167 to 168 atoms): 396 to 848 s each on 16 vCPUs (AMD EPYC, Intel Xeon).", "LAK ground state, with core levels and field gradients, in VASP (167 atoms): 815 s on 16 vCPUs (AMD EPYC).", "HSE06 ground state, with core levels and field gradients, in VASP (167 atoms): 2,905 s on 16 vCPUs (AMD EPYC)."]}